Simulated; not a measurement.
{"formula": "RbKZrO3", "space_group": "C2/c", "property": "effective masses", "method": {"name": "r²SCAN without spin–orbit coupling or phonons, as the bare bands' conductivity masses, averaged over each edge's carriers at 300 K", "program": "The DFT code and BoltzTraP2 26.3.1", "known_error": "We have no test on bands as narrow as its holes', whose masses depend strongly on the functional, and whose real carriers often hop as small polarons, while in our tests the electrons' masses of 12 semiconductors were 8% off HSE06's."}, "notes": ["A carrier's mass is the harmonic mean over directions.", "The distance to the next band is the least at one k-point, among the states within 0.1 eV of the edge.", "Values are capped at 50 mₑ. A heavier mass is only rough, and the interpolation's noise can make it far too light.", "The remaining notes are on the crystal's structure and ground state.", "The gap in r²SCAN is typically 20 to 30% too narrow, by our tests."], "values": {"electron_mass_mₑ": 0.51, "electron_masses_by_direction_mₑ": {"along b": 0.48, "at 18° from [101]": 0.49, "at 21° from c": 0.55}, "electron_density_of_states_mass_mₑ": 0.5, "effective_density_of_conduction_states_at_300_K_per_cm3": 8.9e+18, "conduction_bottom_at": "Γ", "distance_to_the_next_conduction_band_eV": 1.32, "hole_mass_mₑ": 3.7, "hole_masses_by_direction_mₑ": {"at 9° from [10−1]": 1.6, "at 4° from [101]": 6.0, "along b": "over 50"}, "hole_density_of_states_mass_mₑ": 6.5, "effective_density_of_valence_states_at_300_K_per_cm3": 4.1e+20, "valence_top_at": "Γ", "distance_to_the_next_valence_band_eV": 0.05}, "structure": {"cell": {"a": 6.386, "b": 12.487, "c": 5.88, "beta": 97.64}, "sites": [["Rb", "4e", 0, 0.2449, 0.25], ["K", "4e", 0, 0.9154, 0.25], ["Zr", "4e", 0, 0.5525, 0.25], ["O", "4e", 0, 0.7071, 0.25], ["O", "8f", 0.2029, 0.4752, 0.4972]], "relaxed_in": "r²SCAN", "starting_structure": "a calculated one from the Alexandria database"}, "ground_state": {"method": "r²SCAN", "program": "dft", "energy_above_hull_meV_per_atom": 8, "magnetic_order": "none"}, "notes_on_the_results": {"notes": ["Holes, whose edge lies at Γ: 1.57 mₑ at 9° from [10−1], 6.01 at 4° from [101] and 130 along b, with a harmonic mean of 3.69. Their density-of-states mass, with all bands and valleys, is 6.49 mₑ. At the edge's own wavevector, the next band lies 0.11 eV lower. Among the states within 0.1 eV of the edge, that vertical distance falls to about 0.05 eV."]}, "run_times": {"this_property": ["r²SCAN single point with band energies, 5 runs (12 atoms, 45 k-points): from 6 s (bands at 77 k-points) to 9 s (bands at 320 k-points) on 16 vCPUs, summing to 39 s.", "BoltzTraP2, band interpolation and Boltzmann transport (12 atoms, 8 bands, 597 irreducible k-points): 6 s on 4 vCPUs (AMD EPYC).", "Together these used 11 vCPU-minutes."]}}